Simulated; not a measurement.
{"material": "amorphous La₂O₃", "defect": "O vacancy", "method": "These results are calculated by density functional theory, in the hybrid HSE06 unless a key names another functional. The film is modelled by 6 periodic cells, with no surface, which were chosen from 9 for a low energy and a wide gap. First the learned potential PET-MAD-S 1.6 quenched them from the melt at about 400 K/ps, with springs to keep hot anions from pairing. r²SCAN then aged each by keeping whichever of over 100 local disturbances lowered it, and r²SCAN+rVV10 relaxed it to zero stress. Plain r²SCAN then relaxed its atoms once more. Each site is a random O atom of a cell. The film only relaxes about the defect, and isn't melted or annealed with it. The search can move the defect by a bond or more, and to another place at each charge. Our plane-wave PAW DFT code relaxed each charge at fixed volume and spin, first in r²SCAN (500 eV) from distorted starts and from the neighbouring charges' structures, and then in HSE06 (450 eV) from the best of those, at Γ. Spin–orbit coupling and zero-point motion are left out. Charged cells have Kumagai and Oba's correction, and vertical levels that of Gake et al., both in our own code, with the film's dielectric constants from perturbation theory in r²SCAN, at Γ in one to three of its cells.", "known_error": "In our tests, mostly on vacancies, H and main-group guests in oxides and nitrides, a site's thermodynamic level in HSE06 moved by 0.05 eV in VASP at the same structures (root mean square), by 0.2 in a cell four times as large, and by 0.2 with 60% more starts, which moved a mean of six sites by 0.1. Most hardly moved, and a few by 1 eV or more. Those starts moved HSE06's vertical levels by 0.4 eV, and formation energies in both HSE06 and r²SCAN by 0.2, apart from two sites in Si₃N₄. Where we compared them, HSE06's gaps of such cells lay from about 1.5 eV under measured ones (SiO₂ and AlN) to about 1 over (Nb₂O₅), so whether a level near an edge is in a real film's gap isn't settled.", "check_against_measurements": "In HSE06, eleven vertical levels in amorphous oxides were 0.9 eV from measured absorption, photoemission and detrapping energies (root mean square), which misses our bar of 0.6, though an absorption also has the attraction that these leave out. The error in a change was 1.2 eV, against 2.1 for predicting none. HSE06's thermodynamic levels in two silicate glasses failed against redox potentials in melts: under 80% of pairs were in order, and changes were worse than predicting none. A melt compensates each charge and these cells don't, and the errors follow the defect's charge, by about 1 eV for each unit.", "definitions": "A level is the Fermi level at which two relaxed charges are equal in energy, whatever barrier lies between them. A vertical level keeps the atoms of its first charge, and has no attraction between electron and hole. Each method's edges are its own highest filled and lowest empty levels of the same cell with nothing added. They can be tail states, and they and the film's own traps can lie on the miscoordinated atoms that a fast quench leaves. U is the level at which a charge gains an electron less that at which it loses one. It is given only at sites where every carrier is on or beside the defect, so its mean needn't be the difference of the mean levels. A carrier counts as spread if under about half of it lies in a sphere of 15 atoms' volume. So small a cell can't hold a shallow, hydrogen-like state. A state with no unpaired electron is spin-restricted. Each method has its own state of each charge, which is the lowest that it found, except that one with a spread carrier has to be 0.7 eV lower to count, and one with a carrier trapped elsewhere 0.5 eV. Charges that weren't tried can be lower, as the film itself can trap further carriers. A bond is any contact within 0.45 Å of the covalent radii's sum that no third atom bridges at over 80°. Formation energies have the Fermi level at the method's own valence edge, and exchange atoms with O₂ molecules. They leave out what the glass itself gained, where undoing the defect shows a gain. That as first relaxed is of the vacancy where it was made, with no search. An atom's spin or share is that in its Voronoi cell.", "charges_tried": ["+2", "+1", "0", "−1", "−2"], "site": "1 of 12", "place_angstrom": [5.76, 1.3, 12.34], "bonds_of_the_O_that_was_there_in_r2scan": "La at 2.35, La at 2.38, La at 2.40, La at 2.49 Å", "the_host_cells_atoms_by_number_of_bonds_in_r2scan": {"La": {"5": 2, "6": 22, "7": 17, "8": 1}, "O": {"3": 2, "4": 44, "5": 15, "6": 2}}, "structure_before_relaxing_made_from_the_r2scan_host": {"lattice_angstrom": [[12.027, 0.23, 0.23], [0.225, 12.414, -0.317], [0.245, -0.328, 12.133]], "positions_angstrom": {"La1": [8.21, 11.82, 6.51], "La2": [6.06, 0.1, 10.28], "La3": [2.31, 11.12, 9.7], "La4": [4.23, 10.18, 3.52], "La5": [5.82, 3.58, 11.82], "La6": [10.24, 11.91, 10.28], "La7": [8.06, 4.83, 2.61], "La8": [2.68, 5.59, 10.48], "La9": [1.64, 2.22, 10.28], "La10": [10.46, 7.85, 5.32], "La11": [8.44, 8.94, 8.68], "La12": [3.69, 0.41, 1.14], "La13": [8.68, 6.9, 11.78], "La14": [6.08, 7.59, 5.55], "La15": [1.89, 1.33, 4.78], "La16": [4.69, 2.47, 7.89], "La17": [1.86, 6.72, 3.96], "La18": [10.92, 2.04, 8.06], "La19": [7.89, 3.05, 5.91], "La20": [10.48, 9.98, 0.78], "La21": [12.02, 8.44, 9.94], "La22": [5.65, 0.74, 4.33], "La23": [10.21, 0.74, 4.25], "La24": [6.44, 10.21, 0.36], "La25": [6.69, 5.4, 8.74], "La26": [4.8, 11.11, 6.89], "La27": [12.77, 10.44, 3.64], "La28": [10.15, 3.08, 11.61], "La29": [5.02, 7.0, 1.94], "La30": [11.16, 4.2, 4.68], "La31": [8.05, 9.98, 3.64], "La32": [2.45, 8.18, 7.1], "La33": [12.13, 0.87, 1.32], "La34": [2.09, 3.74, 1.67], "La35": [11.43, 6.48, 1.63], "La36": [10.75, 5.68, 8.29], "La37": [7.64, 1.15, 1.41], "La38": [1.79, 4.49, 6.97], "La39": [4.96, 8.41, 9.93], "La40": [-0.36, 10.62, 6.63], "La41": [4.68, 4.27, 4.52], "La42": [2.13, 8.89, 0.52], "O43": [6.67, 15.31, 3.55], "O44": [10.18, 0.83, 12.66], "O45": [6.18, 3.08, 9.66], "O46": [8.02, 11.68, 11.45], "O47": [12.71, 5.19, 3.24], "O48": [3.74, 9.72, 8.36], "O49": [10.08, 10.51, 5.04], "O50": [8.19, 8.41, 5.53], "O51": [3.61, -0.27, 5.23], "O52": [4.93, 5.98, 10.16], "O53": [11.24, 11.61, 2.31], "O54": [4.13, 9.05, 5.65], "O55": [0.99, 9.72, 8.24], "O56": [7.79, 3.27, 0.75], "O57": [0.81, 8.76, 5.38], "O58": [8.37, 9.17, 1.33], "O59": [9.26, 3.05, 3.93], "O60": [9.66, 4.15, 6.99], "O61": [2.84, 3.67, 8.86], "O62": [6.36, 1.2, 6.61], "O63": [0.34, 0.31, 9.21], "O64": [3.15, 6.08, 5.79], "O65": [12.26, -0.14, 5.5], "O66": [0.18, 1.83, 3.12], "O67": [6.65, 5.93, 0.74], "O68": [6.82, 10.91, 8.23], "O69": [12.46, 2.97, 6.36], "O70": [11.65, 3.73, 9.54], "O71": [9.92, 6.11, 3.69], "O72": [10.47, 8.05, 7.76], "O73": [12.19, 3.25, 0.33], "O74": [6.25, 5.93, 3.83], "O75": [5.4, -0.7, 2.39], "O76": [9.75, 11.13, 8.1], "O77": [3.37, 2.08, 2.91], "O78": [2.57, 8.07, 10.4], "O79": [2.37, 11.26, 1.96], "O80": [3.37, 2.91, 5.96], "O81": [1.17, 6.3, 8.57], "O82": [11.95, 6.03, 6.03], "O83": [6.0, 8.74, 3.21], "O84": [3.52, 5.35, 2.78], "O85": [7.18, 8.46, 10.69], "O86": [1.92, 6.2, 12.65], "O87": [3.96, 0.41, 8.9], "O88": [8.23, 12.45, 3.33], "O89": [9.57, 5.42, 0.74], "O90": [2.79, 8.46, 2.81], "O91": [9.47, 1.61, 9.86], "O92": [2.41, 12.83, 11.41], "O93": [6.44, 10.93, 5.06], "O94": [6.06, 4.38, 6.74], "O95": [6.32, 7.57, 7.95], "O96": [8.83, 6.16, 9.56], "O97": [11.71, 8.67, 2.54], "O98": [3.4, 3.55, 11.76], "O99": [4.47, 8.76, 0.38], "O100": [9.95, 9.49, 10.46], "O101": [0.57, 10.22, 11.31], "O102": [11.13, 7.52, 11.95], "O103": [4.73, -1.43, 11.38], "O104": [9.4, 1.2, 6.42]}}, "gap_in_hse06_ev": 4.92, "gap_in_r2scan_ev": 3.86, "levels": [{"charges": "+2/+1", "above_valence_edge_in_hse06_ev": 3.72, "below_conduction_edge_in_hse06_ev": 1.2, "above_valence_edge_in_r2scan_ev": 2.9}, {"charges": "+1/0", "above_valence_edge_in_hse06_ev": 4.2, "below_conduction_edge_in_hse06_ev": 0.72, "above_valence_edge_in_r2scan_ev": 3.47}, {"charges": "0/−1", "above_valence_edge_in_hse06_ev": 4.32, "below_conduction_edge_in_hse06_ev": 0.6, "above_valence_edge_in_r2scan_ev": 3.81, "notes_on_hse06": ["Here a carrier lies mainly on the film's atoms beyond the defect's first neighbours at charge −1, in a trap that the film has anyway or that the defect made, or the defect has moved."]}, {"charges": "−1/−2", "above_valence_edge_in_hse06_ev": 4.5, "below_conduction_edge_in_hse06_ev": 0.42, "above_valence_edge_in_r2scan_ev": 3.5, "notes_on_hse06": ["Here a carrier lies mainly on the film's atoms beyond the defect's first neighbours at charge −1, in a trap that the film has anyway or that the defect made, or the defect has moved."]}], "vertical_levels": [{"from_charge": "+1", "to_charge": "+2", "above_valence_edge_in_hse06_ev": 2.71, "below_conduction_edge_in_hse06_ev": 2.21}, {"from_charge": "+1", "to_charge": "0", "above_valence_edge_in_hse06_ev": 4.83, "below_conduction_edge_in_hse06_ev": 0.09}, {"from_charge": "0", "to_charge": "+1", "above_valence_edge_in_hse06_ev": 3.44, "below_conduction_edge_in_hse06_ev": 1.49}, {"from_charge": "−2", "to_charge": "−1", "above_valence_edge_in_hse06_ev": 3.88, "below_conduction_edge_in_hse06_ev": 1.04}], "u_by_charge_in_hse06_ev": {"+1": 0.48}, "neutral_formation_energy_as_first_relaxed_in_hse06_ev": 6.55, "neutral_formation_energy_as_first_relaxed_in_r2scan_ev": 6.66, "states_in_hse06": [{"charge": "+2", "unpaired_electrons": 0, "lowest_of_the_charges_tried_at_fermi_levels": "below 3.72 eV", "formation_energy_in_hse06_ev": -1.8, "formation_energy_in_r2scan_ev": -0.04, "correction_included_in_hse06_ev": 0.13, "O_atoms_that_moved_over_1.2_angstrom_and_may_have_moved_the_defect": 2, "other_minima": [{"uncorrected_energy_over_this_in_hse06_ev": 0.06, "unpaired_electrons": 0}], "unpaired_electrons_tried_in_either_method": [0], "starts": {"HSE06": 2, "r²SCAN": 15}, "largest_force_ev_per_angstrom": 0.04, "relaxed_positions_of_atoms_that_moved_over_0.15_angstrom": {"La2": [6.99, 0.7, 9.99], "La3": [2.23, 11.15, 9.51], "La6": [10.45, 11.82, 10.26], "La10": [10.45, 7.82, 5.5], "La14": [6.16, 7.8, 5.59], "La16": [4.54, 2.45, 7.88], "La17": [2.0, 6.84, 3.71], "La24": [6.62, 10.41, 0.17], "La27": [12.63, 10.5, 3.67], "La29": [5.21, 7.0, 2.08], "La36": [10.65, 5.58, 8.43], "La41": [4.7, 4.4, 4.64], "La42": [2.2, 9.31, 0.45], "O46": [8.19, 11.72, 11.34], "O49": [10.28, 10.41, 4.93], "O50": [8.21, 8.66, 5.68], "O57": [0.85, 8.65, 5.25], "O60": [9.49, 4.01, 7.24], "O63": [0.12, 0.12, 9.08], "O64": [3.01, 6.15, 5.7], "O68": [6.83, 11.12, 8.28], "O70": [11.55, 3.59, 9.66], "O72": [10.39, 7.96, 7.89], "O73": [12.24, 3.09, 0.32], "O74": [6.3, 6.04, 3.92], "O77": [3.25, 1.95, 2.7], "O78": [2.59, 7.94, 10.53], "O82": [11.68, 5.92, 6.25], "O86": [1.76, 5.62, 12.61], "O87": [3.49, 0.46, 8.71], "O90": [3.19, 8.41, 2.43], "O91": [9.19, 1.46, 9.88], "O92": [2.43, 12.67, 11.34], "O96": [8.72, 6.1, 9.66], "O97": [12.1, 8.77, 2.2], "O98": [3.43, 3.33, 11.7], "O99": [4.28, 10.23, -0.37], "O103": [5.89, 1.15, 12.1]}}, {"charge": "+1", "unpaired_electrons": 1, "carriers": "on or beside the defect", "lowest_of_the_charges_tried_at_fermi_levels": "above 3.72 eV and below 4.20 eV", "formation_energy_in_hse06_ev": 1.92, "formation_energy_in_r2scan_ev": 2.86, "correction_included_in_hse06_ev": 0.01, "O_atoms_that_moved_over_1.2_angstrom_and_may_have_moved_the_defect": 1, "atoms_with_most_spin": [{"atom": "La24", "spin": 0.16, "from_where_the_vacancy_was_made_angstrom": 3.9, "bonds": "O at 2.32, O at 2.33, O at 2.41, O at 2.46, O at 2.47 Å"}, {"atom": "La12", "spin": 0.15, "from_where_the_vacancy_was_made_angstrom": 2.3, "bonds": "O at 2.33, O at 2.35, O at 2.38, O at 2.38, O at 2.58 Å"}, {"atom": "La3", "spin": 0.14, "from_where_the_vacancy_was_made_angstrom": 5.1, "bonds": "O at 2.40, O at 2.41, O at 2.43, O at 2.57, O at 2.57, O at 2.57 Å"}], "unpaired_electrons_tried_in_either_method": [1], "starts": {"HSE06": 1, "r²SCAN": 37}, "largest_force_ev_per_angstrom": 0.033, "relaxed_positions_of_atoms_that_moved_over_0.15_angstrom": {"La2": [6.86, 0.59, 10.08], "La6": [10.44, 11.89, 10.25], "La10": [10.43, 7.81, 5.49], "La11": [8.45, 9.08, 8.75], "La12": [3.73, 0.57, 1.09], "La14": [6.13, 7.73, 5.58], "La16": [4.54, 2.4, 7.88], "La36": [10.64, 5.56, 8.44], "La39": [5.0, 8.21, 9.92], "O50": [8.2, 8.57, 5.6], "O52": [4.99, 5.82, 10.17], "O60": [9.51, 4.04, 7.15], "O63": [0.17, 0.27, 9.24], "O68": [6.9, 11.08, 8.25], "O70": [11.51, 3.57, 9.63], "O72": [10.31, 7.89, 7.92], "O77": [3.23, 2.1, 2.77], "O78": [2.64, 7.9, 10.37], "O81": [1.03, 6.15, 8.69], "O82": [11.78, 5.95, 6.18], "O87": [3.57, 0.4, 8.72], "O91": [9.1, 1.41, 9.86], "O94": [5.98, 4.25, 6.77], "O96": [8.76, 5.69, 9.84], "O97": [11.89, 8.75, 2.27], "O101": [0.67, 10.05, 11.28], "O102": [10.99, 7.45, 11.89], "O103": [5.86, 1.25, 12.18]}}, {"charge": "0", "unpaired_electrons": 0, "carriers": "on or beside the defect", "lowest_of_the_charges_tried_at_fermi_levels": "above 4.20 eV and below 4.32 eV", "formation_energy_in_hse06_ev": 6.13, "formation_energy_in_r2scan_ev": 6.33, "O_atoms_that_moved_over_1.2_angstrom_and_may_have_moved_the_defect": 1, "other_minima": [{"uncorrected_energy_over_this_in_hse06_ev": 0.05, "unpaired_electrons": 2}, {"uncorrected_energy_over_this_in_hse06_ev": 0.09, "unpaired_electrons": 0}, {"uncorrected_energy_over_this_in_hse06_ev": 0.12, "unpaired_electrons": 2, "carriers": "some trapped elsewhere in the film"}, {"uncorrected_energy_over_this_in_hse06_ev": 0.36, "unpaired_electrons": 2}, {"uncorrected_energy_over_this_in_hse06_ev": 0.42, "unpaired_electrons": 0}], "unpaired_electrons_tried_in_either_method": [0, 2], "starts": {"HSE06": 7, "r²SCAN": 38}, "largest_force_ev_per_angstrom": 0.026, "relaxed_positions_of_atoms_that_moved_over_0.15_angstrom": {"La2": [6.94, 0.59, 10.07], "La3": [2.43, 11.24, 9.53], "La6": [10.52, 11.88, 10.29], "La11": [8.54, 9.05, 8.75], "La12": [3.79, 0.71, 1.03], "La18": [10.77, 2.11, 8.11], "La21": [12.2, 8.43, 10.06], "La24": [6.48, 10.33, 0.25], "La34": [2.04, 3.89, 1.59], "La39": [5.03, 8.26, 9.88], "La42": [2.46, 9.48, 0.38], "O46": [8.19, 11.7, 11.4], "O50": [8.21, 8.39, 5.35], "O52": [5.05, 5.84, 10.17], "O60": [9.42, 4.14, 7.23], "O63": [0.18, 0.41, 9.3], "O68": [6.92, 11.09, 8.22], "O70": [11.51, 3.71, 9.64], "O78": [2.63, 7.97, 10.5], "O79": [2.33, 11.43, 1.94], "O82": [11.77, 5.95, 6.13], "O86": [1.69, 5.57, 12.53], "O87": [3.6, 0.41, 8.65], "O90": [2.72, 8.61, 2.68], "O91": [9.17, 1.48, 9.93], "O97": [11.44, 8.61, 2.79], "O98": [3.54, 3.42, 11.78], "O99": [4.68, 8.77, 0.34], "O100": [10.11, 9.55, 10.45], "O103": [5.93, 1.26, 12.14]}}, {"charge": "−1", "unpaired_electrons": 1, "carriers": "some trapped elsewhere in the film", "lowest_of_the_charges_tried_at_fermi_levels": "above 4.32 eV and below 4.50 eV", "formation_energy_in_hse06_ev": 10.45, "formation_energy_in_r2scan_ev": 10.14, "correction_included_in_hse06_ev": 0.11, "O_atoms_that_moved_over_1.2_angstrom_and_may_have_moved_the_defect": 1, "atoms_with_most_spin": [{"atom": "La25", "spin": 0.2, "from_where_the_vacancy_was_made_angstrom": 5.6, "bonds": "O at 2.37, O at 2.39, O at 2.42, O at 2.50, O at 2.75, O at 2.75 Å"}, {"atom": "La5", "spin": 0.19, "from_where_the_vacancy_was_made_angstrom": 2.4, "bonds": "O at 2.32, O at 2.40, O at 2.46, O at 2.51, O at 2.55, O at 2.84 Å"}, {"atom": "La13", "spin": 0.14, "from_where_the_vacancy_was_made_angstrom": 6.2, "bonds": "O at 2.34, O at 2.41, O at 2.45, O at 2.47, O at 2.56, O at 2.67 Å"}, {"atom": "La28", "spin": 0.1, "from_where_the_vacancy_was_made_angstrom": 4.7, "bonds": "O at 2.35, O at 2.43, O at 2.46, O at 2.47, O at 2.58, O at 2.58 Å"}], "other_minima": [{"uncorrected_energy_over_this_in_hse06_ev": 0.4, "unpaired_electrons": 1}], "unpaired_electrons_tried_in_either_method": [1], "starts": {"HSE06": 2, "r²SCAN": 41}, "largest_force_ev_per_angstrom": 0.033, "relaxed_positions_of_atoms_that_moved_over_0.15_angstrom": {"La2": [6.9, 0.54, 10.1], "La3": [2.43, 11.24, 9.54], "La5": [5.98, 3.65, 11.72], "La6": [10.5, 11.89, 10.3], "La10": [10.45, 7.74, 5.16], "La11": [8.59, 8.97, 8.74], "La12": [3.8, 0.7, 1.04], "La18": [10.71, 2.12, 8.16], "La21": [12.23, 8.42, 10.07], "La25": [6.95, 5.3, 8.65], "La34": [2.11, 3.92, 1.56], "La39": [5.07, 8.23, 9.85], "La40": [-0.43, 10.41, 6.62], "La42": [2.47, 9.45, 0.37], "O45": [6.19, 2.82, 9.57], "O46": [8.21, 11.66, 11.45], "O49": [9.94, 10.66, 5.07], "O50": [8.23, 8.36, 5.29], "O52": [5.11, 5.84, 10.14], "O60": [9.17, 4.23, 7.43], "O63": [0.15, 0.46, 9.36], "O64": [2.99, 6.11, 5.79], "O66": [0.09, 1.76, 3.23], "O67": [6.66, 5.92, 0.89], "O68": [6.87, 11.09, 8.23], "O69": [12.28, 2.93, 6.44], "O70": [11.49, 3.75, 9.62], "O71": [9.88, 5.96, 3.68], "O72": [10.52, 8.22, 7.59], "O78": [2.65, 7.96, 10.48], "O79": [2.31, 11.41, 1.95], "O80": [3.23, 2.96, 5.95], "O82": [11.7, 5.9, 6.1], "O86": [1.74, 5.62, 12.52], "O87": [3.57, 0.38, 8.66], "O90": [2.72, 8.59, 2.67], "O91": [9.14, 1.46, 9.95], "O94": [5.93, 4.29, 6.76], "O96": [8.93, 6.61, 9.44], "O97": [11.46, 8.56, 2.8], "O98": [3.59, 3.49, 11.76], "O99": [4.68, 8.74, 0.33], "O100": [10.16, 9.57, 10.45], "O103": [5.96, 1.23, 12.18]}}, {"charge": "−2", "unpaired_electrons": 0, "carriers": "on or beside the defect", "lowest_of_the_charges_tried_at_fermi_levels": "above 4.50 eV", "formation_energy_in_hse06_ev": 14.95, "formation_energy_in_r2scan_ev": 13.64, "correction_included_in_hse06_ev": 0.29, "O_atoms_that_moved_over_1.2_angstrom_and_may_have_moved_the_defect": 2, "other_minima": [{"uncorrected_energy_over_this_in_hse06_ev": 0.37, "unpaired_electrons": 0, "carriers": "some trapped elsewhere in the film"}], "unpaired_electrons_tried_in_either_method": [0], "starts": {"HSE06": 2, "r²SCAN": 46}, "largest_force_ev_per_angstrom": 0.036, "relaxed_positions_of_atoms_that_moved_over_0.15_angstrom": {"La2": [6.94, 0.59, 10.1], "La3": [2.42, 11.2, 9.57], "La6": [10.61, 11.98, 10.24], "La7": [7.97, 4.78, 2.76], "La10": [10.3, 7.58, 5.52], "La11": [8.53, 9.19, 8.79], "La12": [3.79, 0.7, 1.03], "La13": [8.53, 6.77, 11.93], "La18": [10.72, 2.09, 8.08], "La20": [10.44, 10.03, 0.58], "La25": [6.78, 5.23, 8.71], "La27": [12.54, 10.24, 3.52], "La28": [10.16, 3.19, 11.74], "La29": [4.98, 7.07, 2.08], "La34": [1.95, 3.88, 1.61], "La35": [11.49, 6.74, 1.53], "La36": [10.59, 5.59, 8.58], "La37": [7.82, 1.13, 1.39], "La38": [1.62, 4.47, 7.02], "La39": [5.05, 8.24, 9.92], "La42": [2.39, 9.4, 0.44], "O45": [6.18, 2.91, 9.62], "O46": [8.21, 11.67, 11.43], "O47": [12.53, 5.32, 3.25], "O48": [3.88, 9.66, 8.38], "O49": [10.1, 10.77, 5.05], "O50": [8.2, 8.63, 5.64], "O52": [5.08, 5.8, 10.24], "O60": [9.34, 4.07, 7.37], "O63": [0.22, 0.41, 9.17], "O64": [2.96, 6.1, 5.88], "O65": [12.34, -0.22, 5.37], "O67": [6.56, 5.85, 0.95], "O68": [6.97, 11.12, 8.23], "O69": [12.29, 2.9, 6.4], "O70": [11.56, 3.66, 9.64], "O71": [9.46, 5.83, 4.3], "O72": [10.34, 7.89, 8.08], "O74": [6.11, 5.99, 3.99], "O76": [9.88, 11.26, 8.04], "O80": [3.23, 2.95, 5.97], "O81": [1.05, 6.2, 8.71], "O82": [11.76, 5.84, 6.23], "O86": [1.7, 5.58, 12.5], "O87": [3.59, 0.39, 8.65], "O89": [9.59, 5.44, 1.05], "O91": [9.15, 1.52, 9.92], "O94": [5.94, 4.25, 6.77], "O95": [6.41, 7.45, 7.99], "O96": [8.72, 5.48, 10.04], "O97": [12.32, 9.0, 1.41], "O98": [3.53, 3.41, 11.84], "O99": [4.7, 8.72, 0.36], "O100": [10.16, 9.7, 10.36], "O101": [0.56, 10.6, 11.22], "O102": [10.81, 7.4, 11.71], "O103": [5.96, 1.26, 12.19]}}]}